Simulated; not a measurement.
{"material": "amorphous SiO₂/largely crystalline HfO₂ with an oxide layer of 50% Sc and 50% V", "family": "dipole layers between amorphous silica and largely crystalline hafnia", "design": {"dopant": "Sc", "codopant": "V", "share": 50}, "added_cations_1e14_per_cm2": {"Sc": 3.63, "V": 3.63}, "method": "Learned potentials made this structure. NEP89 quenched the two films, and PET-MAD relaxed them, and then, with every mass set to 25 u, melted the middle of the stack at 5000 K, held it at 3200 K for 4.5 ps, cooled it to 1400 K in 9 ps and then to 100 K, and relaxed it. r²SCAN at 500 eV (PAW, Γ point, dipole correction) then relaxed it for up to 12 steps, towards 0.12 eV/Å. Atoms tagged 0 stayed where the potentials put them, and those tagged 2 moved as one body. The undoped stacks' and crystalline oxides' values were calculated beforehand in the DFT code, with the same PAW files. A threshold shift is the vacuum step of a blank, which is the same stack with a layer of HfO₂, less this stack's.", "check_against_measurements": "This method missed its check: for six elements, differences between mean shifts were 0.32 V off, where 0.25 was allowed and predicting no change gives 0.44. That supports a large change's direction, and not its size. The other quantities are unchecked. Measured with Sc alone, in other stacks: −0.05 V for a whole film of its oxide, with fixed charge taken out (Adachi et al., ECS Transactions 11(4), 157, 2007). No measured shift was compared for V.", "limits": "There is no silicon channel, gate metal or fixed charge, and the layer was put at the interface by hand. The potentials have no explicit long-range electrostatics. PET-MAD's energies favour large dipoles more than r²SCAN's do, so it probably exaggerates differences between layers. The slab's free faces can set its gap. The melt's height is fixed by an assumed volume for each oxide, which the added thickness mostly repeats.", "note": "This is one small glass. Its step scatters from glass to glass by 0.6 to 1.2 V, depending on the layer, so only the mean of many is a prediction. A state's shares are as the DFT code divides it among the atoms, and another division would give other shares.", "zero_of_the_shifts": "The blank only adds HfO₂ to HfO₂, which should shift nothing, yet its vacuum step lies 0.26 ± 0.05 V from that of the stack with no layer, for an unknown cause. So the zero of these shifts is unsure by about that much, and those from the blank were mostly more negative than the measured ones. This layer's mean shift is negative from the blank and positive from the stack with no layer, so the calculation doesn't show which way it moves a threshold.", "threshold_shift_of_all_cells_V": {"mean": -0.174, "standard_error": 0.071, "cells": 126, "mean_from_the_stack_with_no_layer": 0.092}, "r2SCAN": {"vacuum_step_hafnia_less_silica_eV": -0.428, "slab_gap_eV": 2.148, "highest_filled_state_shares": {"O": 0.95, "Si": 0.0, "Hf": 0.05, "V": 0.0, "Sc": 0.0}, "lowest_empty_state_shares": {"O": 0.28, "Si": 0.02, "Hf": 0.01, "V": 0.69, "Sc": 0.0}, "threshold_shift_V": -0.026, "largest_force_left_eV_per_angstrom": 0.068, "dopants": {"Sc": {"effective_coordination_number": 5.52, "oxygen_bond_angstrom": 2.113, "share_of_its_oxygens_on_Si": 0.27, "share_of_its_oxygens_on_Hf": 0.82}, "V": {"effective_coordination_number": 3.86, "oxygen_bond_angstrom": 1.731, "share_of_its_oxygens_on_Si": 0.28, "share_of_its_oxygens_on_Hf": 0.67}}, "Si_O_Si_bridges": 42, "oxygens_on_one_Si": 12, "O_O_bonds": 0}, "structure_from_the_learned_potentials": {"cell_angstrom": [10.5, 10.5, 29.0], "elements": "O O Si Si Si O O O Si O O Si O O Si O Si O Si Si O O O O O Si O Si O O O O Si O Si Si O O Si O O O O Si O O O O O O Si O O Si O O O O O O Si O Si O Si Si O O O Si Si O O O O O O O Hf O O Hf O Hf O Hf Hf O Hf O Hf Hf O O Hf O O O Hf O O O O O O Hf O O Hf O O Hf O O Hf O Hf O Hf O Hf Hf Hf O Hf O Hf O O O Hf O O O O O O O O O Hf O O Hf O V V O O Sc O Sc O O V O Sc V O O Sc O O O O O O O", "tags": "111000111001100110111010000111100000001000100111101011110011111010111000221111211121221112211211222122211221112111112111122122111212121122111112111111111111111111111111", "positions_angstrom": [[7.529, 2.534, 11.409], [10.146, 1.431, 9.566], [0.382, 5.511, 10.834], [5.177, 0.056, 6.761], [10.236, 8.836, 7.147], [8.065, 0.122, 8.46], [6.163, 8.874, 13.827], [1.703, 10.144, 10.42], [6.549, 3.83, 11.403], [1.141, 4.42, 7.54], [4.697, 5.555, 5.58], [1.014, 6.832, 13.412], [7.417, 5.114, 10.963], [2.021, 5.082, 5.176], [1.091, 3.98, 5.974], [4.978, 8.808, 10.199], [7.592, 0.9, 11.701], [6.965, 6.523, 6.724], [9.348, 10.492, 9.459], [4.737, 4.745, 9.322], [1.171, 6.121, 9.527], [5.476, 10.496, 8.324], [7.999, 6.886, 9.087], [4.266, 1.364, 6.362], [8.49, 2.088, 6.731], [3.159, 6.142, 5.706], [2.283, 10.496, 5.39], [5.212, 10.37, 9.892], [1.188, 5.722, 12.232], [1.887, 2.266, 10.308], [4.865, 6.248, 9.913], [9.384, 10.019, 6.351], [2.674, 8.983, 5.904], [4.204, 9.258, 6.482], [2.622, 1.268, 6.374], [8.585, 3.684, 6.387], [8.774, 4.814, 7.568], [2.877, 6.382, 7.293], [2.397, 0.936, 9.57], [6.706, 0.15, 6.155], [2.934, 7.616, 5.022], [1.292, 8.655, 6.736], [10.483, 3.969, 10.552], [8.154, 0.487, 6.882], [1.854, 2.555, 5.796], [8.737, 10.444, 10.965], [3.17, 4.508, 9.083], [4.642, 3.166, 14.859], [5.36, 3.639, 10.312], [9.471, 7.399, 6.954], [5.652, 4.337, 14.386], [7.084, 4.106, 5.797], [7.384, 7.738, 11.542], [0.326, 2.394, 10.727], [6.228, 0.386, 10.998], [7.714, 0.776, 13.283], [10.009, 3.853, 5.541], [5.543, 4.683, 7.944], [5.043, 7.122, 12.375], [9.611, 6.464, 11.07], [8.062, 6.556, 10.661], [10.222, 6.591, 14.413], [4.508, 7.449, 10.891], [2.164, 1.002, 7.934], [6.524, 7.561, 12.938], [2.068, 5.464, 8.357], [1.573, 3.198, 14.19], [3.906, 0.788, 10.055], [5.765, 4.244, 12.779], [8.352, 6.4, 7.586], [6.032, 5.204, 6.47], [10.206, 9.215, 8.727], [9.437, 3.247, 22.333], [1.931, 10.108, 21.714], [2.165, 1.706, 20.143], [8.978, 8.919, 14.456], [4.63, 10.297, 18.116], [9.771, 3.661, 15.551], [3.374, 8.508, 22.163], [10.346, 1.292, 15.201], [10.088, 1.608, 20.515], [8.118, 9.996, 18.478], [10.016, 8.591, 23.978], [6.011, 3.5, 21.299], [1.962, 1.513, 23.639], [3.143, 1.471, 21.976], [4.096, 9.784, 14.845], [4.97, 5.541, 21.073], [8.689, 5.048, 14.522], [4.191, 3.29, 22.129], [8.748, 1.328, 22.129], [0.453, 10.368, 19.927], [9.517, 9.075, 19.496], [6.872, 4.664, 22.874], [6.057, 10.465, 21.038], [10.042, 0.537, 17.968], [9.828, 6.941, 22.092], [7.274, 7.654, 23.904], [5.999, 6.528, 22.953], [4.837, 1.586, 20.313], [9.942, 10.083, 21.838], [1.567, 3.463, 21.84], [2.043, 8.559, 23.793], [7.502, 4.23, 20.243], [7.69, 3.383, 17.503], [0.688, 6.834, 23.553], [1.785, 6.723, 21.854], [2.016, 9.993, 18.601], [5.778, 7.164, 19.952], [2.055, 4.604, 19.258], [1.954, 4.938, 23.862], [3.534, 1.326, 18.647], [2.328, 4.714, 16.407], [5.528, 0.538, 15.34], [2.898, 2.723, 15.775], [7.228, 6.378, 18.535], [8.782, 5.151, 22.094], [5.231, 5.642, 15.336], [0.584, 3.295, 20.045], [8.36, 6.253, 16.192], [8.582, 4.828, 18.635], [3.085, 5.084, 22.154], [0.574, 3.296, 23.534], [3.673, 8.189, 20.082], [8.444, 8.451, 22.499], [9.958, 1.331, 23.821], [3.554, 8.642, 18.068], [7.675, 8.645, 16.678], [7.613, 0.772, 19.92], [7.441, 10.244, 22.497], [6.437, 6.985, 16.705], [9.978, 5.122, 23.874], [2.379, 6.877, 14.238], [5.458, 8.299, 21.716], [7.435, 6.824, 21.411], [7.721, 0.886, 16.694], [4.004, 6.674, 23.214], [4.37, 10.432, 22.401], [1.958, 1.842, 17.337], [10.481, 8.64, 16.552], [9.332, 2.186, 16.885], [6.826, 1.995, 22.156], [4.445, 2.585, 17.362], [0.75, 10.181, 23.427], [3.245, 9.66, 12.86], [9.293, 7.91, 15.705], [1.546, 5.444, 17.841], [0.134, 1.856, 12.265], [0.846, 8.329, 12.653], [3.379, 6.556, 15.806], [9.874, 4.891, 20.345], [7.348, 10.211, 14.851], [6.59, 9.016, 19.552], [7.286, 6.398, 13.766], [0.028, 2.642, 13.93], [7.071, 3.798, 14.982], [6.166, 2.3, 16.369], [2.135, 9.074, 11.759], [10.133, 3.325, 18.303], [2.88, 7.688, 11.049], [1.235, 0.024, 16.541], [9.576, 3.924, 13.151], [2.317, 6.95, 17.624], [2.785, 0.838, 15.103], [4.905, 6.969, 18.116], [4.811, 8.156, 16.022], [2.64, 9.106, 16.171], [10.42, 5.8, 17.83]]}, "structure_after_r2SCAN": {"cell_angstrom": [10.5, 10.5, 29.0], "elements": "O O Si Si Si O O O Si O O Si O O Si O Si O Si Si O O O O O Si O Si O O O O Si O Si Si O O Si O O O O Si O O O O O O Si O O Si O O O O O O Si O Si O Si Si O O O Si Si O O O O O O O Hf O O Hf O Hf O Hf Hf O Hf O Hf Hf O O Hf O O O Hf O O O O O O Hf O O Hf O O Hf O O Hf O Hf O Hf O Hf Hf Hf O Hf O Hf O O O Hf O O O O O O O O O Hf O O Hf O V V O O Sc O Sc O O V O Sc V O O Sc O O O O O O O", "tags": "111000111001100110111010000111100000001000100111101011110011111010111000221111211121221112211211222122211221112111112111122122111212121122111112111111111111111111111111", "positions_angstrom": [[7.601, 2.471, 11.267], [10.152, 1.412, 9.47], [0.385, 5.448, 10.734], [5.177, 0.056, 6.761], [10.236, 8.836, 7.147], [8.065, 0.122, 8.46], [6.186, 8.974, 13.576], [1.658, 10.108, 10.344], [6.613, 3.745, 11.258], [1.141, 4.42, 7.54], [4.697, 5.555, 5.58], [1.091, 6.711, 13.235], [7.481, 5.005, 10.771], [2.021, 5.082, 5.176], [1.091, 3.98, 5.974], [5.107, 8.737, 10.182], [7.649, 0.864, 11.654], [6.965, 6.523, 6.724], [9.363, 10.476, 9.431], [4.741, 4.708, 9.32], [1.118, 6.153, 9.45], [5.476, 10.496, 8.324], [8.022, 6.921, 9.072], [4.266, 1.364, 6.362], [8.49, 2.088, 6.731], [3.159, 6.142, 5.706], [2.283, 10.496, 5.39], [5.249, 10.316, 9.895], [1.282, 5.599, 12.069], [1.92, 2.236, 10.266], [4.956, 6.178, 9.946], [9.384, 10.019, 6.351], [2.674, 8.983, 5.904], [4.204, 9.258, 6.482], [2.622, 1.268, 6.374], [8.585, 3.684, 6.387], [8.774, 4.814, 7.568], [2.877, 6.382, 7.293], [2.417, 0.889, 9.559], [6.706, 0.15, 6.155], [2.934, 7.616, 5.022], [1.292, 8.655, 6.736], [10.489, 3.927, 10.381], [8.154, 0.487, 6.882], [1.854, 2.555, 5.796], [8.776, 10.39, 10.934], [3.16, 4.534, 9.121], [4.753, 2.921, 14.593], [5.366, 3.542, 10.239], [9.471, 7.399, 6.954], [5.707, 4.154, 14.233], [7.084, 4.106, 5.797], [7.399, 7.579, 11.56], [0.344, 2.368, 10.61], [6.256, 0.354, 11.002], [7.828, 0.814, 13.231], [10.009, 3.853, 5.541], [5.543, 4.683, 7.944], [5.029, 7.075, 12.382], [9.623, 6.382, 11.066], [8.091, 6.48, 10.613], [10.276, 6.46, 14.189], [4.559, 7.406, 10.871], [2.164, 1.002, 7.934], [6.514, 7.53, 12.93], [2.068, 5.464, 8.357], [1.689, 3.067, 13.97], [3.901, 0.668, 10.088], [5.908, 4.244, 12.64], [8.352, 6.4, 7.586], [6.032, 5.204, 6.47], [10.206, 9.215, 8.727], [9.629, 3.044, 22.06], [2.123, 9.904, 21.441], [2.337, 1.514, 19.883], [9.054, 8.797, 14.2], [4.793, 10.141, 17.778], [9.855, 3.509, 15.338], [3.566, 8.304, 21.889], [10.494, 1.168, 14.984], [10.272, 1.412, 20.232], [8.287, 9.779, 18.237], [10.208, 8.388, 23.704], [6.21, 3.317, 21.05], [2.154, 1.309, 23.366], [3.335, 1.268, 21.703], [4.282, 9.668, 14.644], [5.161, 5.352, 20.801], [8.772, 4.898, 14.381], [4.383, 3.086, 21.855], [8.941, 1.125, 21.855], [0.626, 10.169, 19.666], [9.698, 8.858, 19.236], [7.065, 4.46, 22.6], [6.239, 10.262, 20.789], [10.231, 0.339, 17.726], [10.02, 6.738, 21.818], [7.467, 7.451, 23.631], [6.191, 6.324, 22.679], [5.0, 1.345, 20.038], [10.134, 9.879, 21.564], [1.759, 3.26, 21.566], [2.235, 8.356, 23.519], [7.678, 4.043, 19.965], [7.862, 3.195, 17.282], [0.88, 6.63, 23.279], [1.977, 6.52, 21.581], [2.199, 9.829, 18.336], [5.974, 6.962, 19.665], [2.247, 4.438, 19.049], [2.146, 4.735, 23.589], [3.697, 1.146, 18.388], [2.443, 4.572, 16.184], [5.677, 0.431, 15.208], [3.017, 2.589, 15.572], [7.372, 6.183, 18.27], [8.974, 4.948, 21.82], [5.236, 5.386, 15.213], [0.765, 3.1, 19.783], [8.593, 6.061, 16.073], [8.761, 4.676, 18.37], [3.278, 4.88, 21.88], [0.766, 3.092, 23.26], [3.848, 8.019, 19.828], [8.636, 8.247, 22.226], [10.15, 1.127, 23.548], [3.729, 8.485, 17.857], [7.808, 8.465, 16.412], [7.823, 0.559, 19.67], [7.634, 10.041, 22.224], [6.584, 6.77, 16.386], [10.17, 4.918, 23.6], [2.451, 6.753, 14.043], [5.651, 8.096, 21.442], [7.627, 6.632, 21.134], [7.88, 0.7, 16.521], [4.196, 6.471, 22.941], [4.562, 10.228, 22.127], [2.092, 1.689, 17.113], [10.62, 8.495, 16.241], [9.497, 1.986, 16.689], [7.016, 1.786, 21.864], [4.57, 2.468, 17.142], [0.942, 9.977, 23.154], [3.286, 9.581, 12.693], [9.396, 7.772, 15.443], [1.714, 5.29, 17.648], [0.131, 1.783, 12.12], [0.892, 8.219, 12.513], [3.486, 6.463, 15.595], [10.05, 4.687, 20.084], [7.49, 10.104, 14.716], [6.736, 8.838, 19.271], [7.234, 6.508, 13.974], [0.126, 2.56, 13.769], [7.152, 3.684, 14.816], [6.309, 2.153, 16.205], [2.154, 9.007, 11.631], [10.339, 3.177, 18.02], [2.931, 7.655, 10.89], [1.421, -0.156, 16.294], [9.698, 3.897, 12.971], [2.483, 6.797, 17.435], [2.913, 0.686, 14.915], [5.08, 6.83, 17.822], [5.009, 7.962, 15.674], [2.826, 8.898, 15.925], [10.604, 5.678, 17.671]]}, "run_times": ["melt and quench of 2 cells with the learned potential PET-MAD, 64 runs (168 atoms): 1,994 to 5,073 s each on 4 vCPUs (AMD EPYC, Intel Xeon).", "r²SCAN relaxation, 128 runs (168 atoms): 128 to 999 s each on 16 vCPUs (AMD EPYC, Intel Xeon).", "HSE06 single point, 4 runs (168 atoms): 721 to 1,553 s each on 16 vCPUs (AMD EPYC, Intel Xeon)."]}